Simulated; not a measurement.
{"formula": "Sc2Pd4CuSn", "space_group": "R-3m", "property": "orbital make-up of the electronic states", "method": {"name": "r²SCAN, with Löwdin's projections of the states", "program": "our DFT code", "known_error": "In our tests on 61 crystals, our DFT code and VASP agreed within 0.05 eV on a centre and 1 point on a share nine times in ten, but another choice of orbitals often changes a share by 10 to 60% of itself, and typically moves a centre by 0.1 eV, or by 0.3 for an early metal's d and 0.7 for a metal's p."}, "notes": ["Our DFT code projects the states on free atoms' orbitals, made orthogonal by Löwdin's method, and our own script averages over energy, so counts and shares are approximate.", "A shell's centre is the mean energy of the middle 80% of its filled states, over all its element's atoms, and its marks are the means around their 10% and 90% points. Its count includes its share of the bonds, so a formally empty shell has one too.", "Energies are from the Fermi level, and states are counted down to −12 eV, or −17 for Sc 3d, Sn 5s and Sn 5p. A shell may have gaps between its marks, so its centre is a mean and needn't be a level. Weight in a distant band can pull a mark far out, and the centre too.", "Densities of states are of both spins, and are converged to about 5%, except beside narrow peaks and in dips. Those at the Fermi level are averaged over about 0.1 eV, so beside a steep edge they take in its tail.", "The rest of the states lies in shells that aren't named, such as most elements' outer s, or in no orbital, as between the atoms. Most metals' empty p shells aren't projected on, so their neighbours' counts and shares take in part of that weight.", "The d shell of Sc is wide enough to take in part of the neighbours' states, so its weight in the filled states and at the Fermi level can be too high.", "These states are calculated without spin–orbit coupling, which would split Sn 5p."], "values": {"filled_shells": {"Sc 3d": {"electrons_per_atom": 1.7, "centre_eV": -2.73, "lower_mark_eV": -5.1, "upper_mark_eV": -0.3}, "Pd 4d": {"electrons_per_atom": 9.3, "centre_eV": -3.41, "lower_mark_eV": -4.7, "upper_mark_eV": -1.8}, "Cu 3d": {"electrons_per_atom": 9.8, "centre_eV": -2.33, "lower_mark_eV": -3.8, "upper_mark_eV": -1.6}, "Sn 5s": {"electrons_per_atom": 1.4, "centre_eV": -8.06, "lower_mark_eV": -9.4, "upper_mark_eV": -2.0}, "Sn 5p": {"electrons_per_atom": 3.1, "centre_eV": -3.3, "lower_mark_eV": -5.6, "upper_mark_eV": -0.4}}, "states_at_the_fermi_level_per_eV_per_atom": 0.42, "mean_states_per_eV_per_atom_in_ranges_from_the_fermi_level": {"−1.5 to 0 eV": 0.46, "−0.3 to 0 eV": 0.49, "0 to 0.3 eV": 0.38, "0 to 1.5 eV": 0.46}, "shares_at_the_fermi_level_percent": {"Sc 3d": 34, "Pd 4d": 22, "Sn 5p": 15, "Cu 3d": 3, "Sn 5s": 1, "the rest": 25}, "states_at_the_fermi_level_per_eV_per_atom_of_its_element": {"Sc 3d": 0.57, "Pd 4d": 0.19, "Cu 3d": 0.094, "Sn 5s": 0.028, "Sn 5p": 0.5}}, "structure": {"cell": {"a": 4.514, "c": 22.315}, "sites": [["Sc", "6c", 0, 0, 0.254], ["Pd", "6c", 0, 0, 0.1215], ["Pd", "6c", 0, 0, 0.3729], ["Cu", "3a", 0, 0, 0], ["Sn", "3b", 0, 0, 0.5]], "relaxed_in": "r²SCAN", "starting_structure": "a calculated one from the Alexandria database"}, "ground_state": {"method": "r²SCAN", "program": "our DFT code", "energy_above_hull_meV_per_atom": 54, "magnetic_order": "none"}, "notes_on_the_results": {"notes": ["Within 1.5 eV of the Fermi level the density of states, per eV and atom and averaged over about 0.1 eV, is highest (0.73) at the lower end of that range. Within 1.5 eV of the Fermi level it is lowest (0.22) at −0.90 eV."]}, "run_times": {"this_property": ["Our DFT code, r²SCAN single point with density of states (8 atoms, 9×9×9 k-mesh, 17×17×17 k-mesh for the density of states): 21 s on 16 vCPUs (AMD EPYC)."]}}